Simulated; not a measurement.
{"formula": "AgZnScF6", "space_group": "P-31c", "property": "surface energy and band edges", "of": {"face": "(1 0 -1 0)", "termination": "Zn (out of ZnSc), with half a plane of F at 0.19 Å, half a plane of F at 1.39 Å, Sc (out of ZnSc) at 1.57 Å and Ag2F4 at 3.14 Å beneath it as cut"}, "method": {"name": "r²SCAN on a slab, with HSE06 for the band edges that are marked so", "program": "dft", "known_error": "In our tests on ten faces, ionisation energies were on average 0.4 eV off in HSE06 and 0.8 in r²SCAN, and up to 1.1 and 1.7 too low (MgO), and seven faces' affinities 0.3 and 0.4 eV off on average, and up to 0.9 and 1.2; the surface energy is untested."}, "notes": ["The band edges are the crystal's own, and leave out the face's states in the gap.", "The cut isn't flat, but goes round some atoms.", "The cut breaks 7.3 Ag–F (2.47 Å) and 7.3 Zn–F (2.04 Å) bonds per nm², for the two new faces together.", "The slab is bare and stoichiometric. A learned potential (PET-OMat) chose its cut and starting positions, from which r²SCAN relaxed it, with its middle held. A reconstruction may have been missed.", "The remaining notes are on the crystal's structure and ground state.", "r²SCAN puts Cu's and Ag's filled d levels too high, so such a compound's gap is typically 1 to 2 eV too narrow, and can close."], "values": {"surface_energy_J_per_m2": 0.58, "ionisation_energy_eV": 5.48, "electron_affinity_eV": 2.3, "ionisation_energy_hse06_eV": 6.53, "electron_affinity_hse06_eV": 1.77, "gap_at_face_eV": 2.79, "empty_surface_states_below_conduction_bottom_eV": 0.39, "tensile_surface_stress_averaged_over_directions_N_per_m": -0.2, "outer_atoms_move_out_from_slab_middle_A": {"Zn": -0.36}}, "structure": {"cell": {"a": 5.444, "c": 10.007}, "sites": [["Ag", "2b", 0, 0, 0], ["Zn", "2c", "1/3", "2/3", 0.25], ["Sc", "2d", "2/3", "1/3", 0.25], ["F", "12i", 0.0014, 0.3727, 0.642]], "relaxed_in": "r²SCAN", "starting_structure": "a calculated one from the Alexandria database", "slab": {"atoms": 90, "thickness_A": 23.6, "surface_cell": {"a": 5.44, "b": 10.01, "gamma": 90.0}}}, "ground_state": {"method": "r²SCAN", "program": "dft", "energy_above_hull_meV_per_atom": 49, "magnetic_order": "none"}, "notes_on_the_results": {"notes": ["Another cut of this face gives 0.61 J/m²."]}, "run_times": {"this_property": ["The learned potential PET-OMat, first guess at the structure, which DFT may not use (18 atoms): 15 s on 4 vCPUs (AMD EPYC).", "The learned potential PET-OMat, screening and relaxations of candidate slabs, 3 runs (at most 128 atoms): from 2.0 min (1 face) to 16 min (13 faces) on 16 vCPUs, summing to 20 min.", "r²SCAN relaxation in a fixed cell, 8 runs (6 k-points, cell with vacuum): from 15 s (54 atoms, 7 steps) to 70 s (90 atoms, 5 steps) on 16 vCPUs, summing to 4.8 min.", "r²SCAN single point, 13 runs: from 9 s (72 atoms, 6 k-points, cell with vacuum) to 93 s (108 atoms, 12 k-points, cell with vacuum) on 16 vCPUs, summing to 7.6 min.", "r²SCAN single point, 2 runs (18 atoms): 16 s (48 k-points) and 18 s (56 k-points) on 4 vCPUs (Intel Xeon).", "r²SCAN single point with band energies, 4 runs (bands at 22 k-points, cell with vacuum): from 71 s to 3.6 min (both of those: 90 atoms, 8 k-points) on 16 vCPUs, summing to 9.8 min.", "r²SCAN single point with band energies (18 atoms, 32 k-points, bands at 1 k-point): 9 s on 4 vCPUs (Intel Xeon).", "HSE06 single point with band energies (18 atoms, 32 k-points, bands at 2 k-points): 25 s on 16 vCPUs (AMD EPYC).", "HSE06 single point, 4 runs (cell with vacuum): from 69 s (54 atoms, 6 k-points) to 4.1 min (72 atoms, 6 k-points) on 16 vCPUs, summing to 11 min.", "Together these used 14 vCPU-hours.", "These runs were for 4 cuts of its faces together."]}}